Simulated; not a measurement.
{"property": "capture of carriers at a defect's level", "host": "β-Ga₂O₃", "formula": "Ga2O3", "space_group": "C2/m", "defect": "Li on a site of Ga next to Sn on a site of Ga", "symbol": "Li_Ga–Sn_Ga", "level": "(+2/+1)", "lies_on": "site 1 of Ga's 2 kinds (4 O at a mean 1.84 Å in the crystal) and site 2 of Ga's 2 kinds (6 O at a mean 2.00 Å in the crystal)", "series": ["Capture at the levels of Li_Ga–Sn_Ga in β-Ga₂O₃", "Capture at the (+2/+1) level of Li_Ga in β-Ga₂O₃, alone and with a neighbouring defect", "Capture at the (+2/+1) level of Sn_Ga in β-Ga₂O₃, alone and with a neighbouring defect"], "method": "Every value is calculated by DFT, and not measured, in our plane-wave PAW DFT code. Each is under its method's name: the screened hybrid HSE06; DD-r²SCAN, which is r²SCAN with a share of 1/ε∞ = 0.265 of unscreened exact exchange; the middle-range hybrid HISS; or plain r²SCAN, whose gap is too narrow. The cell has 170 sites, on r²SCAN's lattice, with one mean-value k-point and smooth cutoffs centred on 510 eV (HSE06 and HISS) and 540 eV (DD-r²SCAN and r²SCAN). Each charge's start came from a search of many sites, shapes and spins in r²SCAN and HSE06, on an earlier build. HSE06 relaxed those starts. To find two states that a downhill path joins, one charge's structure is then given the other charge and relaxed. Each method relaxed both states at those spins, and followed each along the line through the minima, with closed shells kept unpolarised. Lower electronic states were searched for at both minima's structures, and not at the other points. The points take a looser SCF tolerance than the default, which moved a test's energy by under 0.2 meV. Where the carrier leaves its orbital on the defect, the difference of the two curves is extended as a straight line. Levels have Kumagai and Oba's correction (Phys. Rev. B 89, 195205), and count from that method's own band edges. The ions beyond the cell are added, as a second vibration that a point charge displaces, to the relaxation energies, Huang–Rhys factors, light, barriers and cross-sections. Cross-sections follow Alkauskas, Yan and Van de Walle (Phys. Rev. B 90, 075202), on each method's anharmonic curves. All take HSE06's electron–phonon coupling with the bands within 26 meV of the edge, uncorrected for the cell's charge, and a point charge's Sommerfeld factor at HSE06's harmonic mean mass. That analysis is by our own code. There is no spin–orbit coupling, dispersion term, vibrational entropy or narrowing of the gap by vibrations.", "lab_check": {"result": "This kind missed most of the marks that were set before it was compared with measurements. Only its levels passed. The figures are HSE06's, mostly for Si, Ge and GaN, and no gate oxide or silicon nitride was checked.", "levels": "Passed in HSE06 and DD-r²SCAN, and missed in the other two. 55 of 57 were found, and missed by 0.13 eV on average (10% of the gap), and by up to 0.67. DD-r²SCAN's missed by 0.13, HISS's by 0.18 and r²SCAN's by 0.28. Differences within a host missed by 0.14 eV, which is 90% of their mean size, though those over 0.2 eV had the right sign in 93% of pairs. The only three in oxides (Ga₂O₃ and ZnO) were all about 0.4 eV too shallow (34 to 71% of their depth). HSE06's gaps of GaN and AlN are 8% too narrow, and the other hybrids' 5 to 16% too wide. Oxides' gaps may be further off.", "relaxation_energies": "Missed. 20 were too large by 0.17 eV on average (53% of the measured mean), as an offset and not a factor, and the other hybrids' were larger still. In GaN about 0.07 eV of that comes from how the measured ones are defined. Changes within a host were good to 28%, and those over 0.1 eV had the right sign in 96% of pairs. Ten phonon energies were 37% too low, largely as they leave out the ions beyond the cell.", "light": "Missed. All 16 energies were too low, by 0.45 eV on average (17%; DD-r²SCAN's missed by 12% and HISS's by 11%) and by up to 1.3 in ZnO, though changes over 0.2 eV within a host all had the right sign. Ten widths in GaN were within 11% on average, but their order was unreliable.", "cross_sections": "Missed badly. 30 of 44 got a value. The 16 that release under three times their relaxation energy were off by a median factor of 10, and by up to 10⁵. The other 14 were off by a median factor of about 6,000, and by up to 10¹⁰ or more, nearly all too low, as were all 7 at attractive centres.", "barriers": "Missed. The cross-sections' own had a value for only 11, which missed by 0.02 eV on average, or as much as their size. Of the 16 classical barriers on the curves, 8 were under 0.1 eV, and the rest were 0.12 to 2.3 eV. So a high barrier or a small cross-section here doesn't show that the real capture is slow."}, "known_error": "A random sample, of 69 levels of 25 defects, was repeated in HSE06 in a cell about twice as large, at one k-point. In gaps over 2 eV the levels moved by 0.3% of the gap on average, the relaxation energies by 1.5% of their mean and the barriers by 5% of theirs. In narrower gaps those were 1.3%, 7% and 27%, the last mostly in a few cases. Cross-sections typically moved under twofold, but at worst by over 10⁵ (in Ge). By the later, fuller set of those repeats, about one in nine distances between the minima, and one in seven Huang–Rhys factors, moved by 10% or more. Searching 26 crossings in all coordinates changed their barriers by about 20% of their mean, and lowered 5 by over 0.1 eV. In a small cell, VASP's HSE06 repeated 172 sums of the two relaxation energies to 0.3% of their mean in the wider gaps, and to 0.5% in the narrower. In one more it ended in another electronic state, and was 55% higher. A barrier that rests on an extended curve is rough. Searching 61 defects again, with three times the random moves, found a lower state at 7 of their 183 stable charges (4%).", "definitions": "Q is the mass-weighted distance along the straight line from the higher charge's minimum (x = 0) to the lower's (x = 1). A charge's relaxation energy is its energy at the other's structure above its own minimum. Its phonon energy is from the cell's curvature along Q about that minimum, and its Huang–Rhys factor counts the phonons in its relaxation. A barrier on the curves is the least classical energy at which the two states meet, with the carrier at its band's edge. Tunnelling or a crossing off the line can make a real activation energy far lower, and a repulsive centre's field adds to it. Marcus's is (released − λ)²/4λ, for the mean relaxation energy λ, where the two are within twofold. A capture is inverted if it releases more than the final charge's relaxation energy. Light's energies are vertical ones, between the level and that band's edge. They're given where they lie in the gap and both charges keep the carrier on the defect, and don't show that it glows. A width is at half height, for a Gaussian. It takes one vibration along the line for all those in the cell, and so is narrower than they would give wherever soft and stiff ones both take part. A cross-section is for direct capture by many phonons alone, into one final structure, and is the coefficient over √(3kT/m), with the density-of-states mass. It leaves out capture through excited or hydrogen-like states, other vibrations, Auger capture and light, so a real one can be far larger. The carrier is taken to be in its band, though many oxides trap holes by themselves. A host's atom between the sites, with an empty site beside it, has sometimes just swung aside by about 1 Å, with its bonds whole. A small v is a vacancy.", "notes_with_values_in_HSE06_unless_they_name_another_method": ["In this host HSE06 traps a hole with no defect, about 0.24 eV from its band's edge. So a defect binds one only by as much as its level is deeper than that.", "Some of these results are doubtful; see the notes after them."], "band_gap_eV": {"HSE06": 4.21, "DD-r²SCAN": 5.54, "HISS": 5.39, "r²SCAN": 3.02}, "level_above_valence_band_eV": {"HSE06": 0.8, "DD-r²SCAN": 1.64, "HISS": 1.48, "r²SCAN": -0.05}, "distance_between_the_minima_u½Å": {"HSE06": 2.44, "DD-r²SCAN": 2.49, "HISS": 2.56, "r²SCAN": 2.07}, "longest_move_of_an_atom_Å": {"HSE06": 0.17, "DD-r²SCAN": 0.18, "HISS": 0.18, "r²SCAN": 0.14}, "part_of_each_relaxation_energy_from_ions_beyond_the_cell_eV": 0.3, "states": [{"charge": 2, "net_spin_μB": 3, "structure_in_HSE06": "One Li lies on a 4-fold site of Ga, with 4 O at 1.83 to 1.93 Å. One Sn lies on a 6-fold site of Ga, with 6 O at 2.01 to 2.11 Å. Those two atoms are 3.22 Å apart.", "relaxation_is_a_rough_one_from_an_extended_curve_in": "r²SCAN", "relaxation_energy_eV": {"HSE06": 1.19, "DD-r²SCAN": 1.37, "HISS": 1.44, "r²SCAN": 0.7}, "phonon_energy_meV": {"HSE06": 36, "DD-r²SCAN": 37, "HISS": 37, "r²SCAN": 33}, "Huang_Rhys_factor": {"HSE06": 29.0, "DD-r²SCAN": 33.0, "HISS": 34.0, "r²SCAN": 16.0}}, {"charge": 1, "net_spin_μB": 2, "structure_in_HSE06": "One Li lies on a 4-fold site of Ga, with 4 O at 1.83 to 1.93 Å. One Sn lies on a 6-fold site of Ga, with 6 O at 2.01 to 2.12 Å. Those two atoms are 3.18 Å apart.", "relaxation_energy_eV": {"HSE06": 1.05, "DD-r²SCAN": 1.33, "HISS": 1.43, "r²SCAN": 0.72}, "phonon_energy_meV": {"HSE06": 39, "DD-r²SCAN": 41, "HISS": 41, "r²SCAN": 33}, "Huang_Rhys_factor": {"HSE06": 23.0, "DD-r²SCAN": 29.0, "HISS": 31.0, "r²SCAN": 17.0}}], "electron_capture": {"reaction": "Li_Ga–Sn_Ga(+2) + e⁻ → Li_Ga–Sn_Ga(+1)", "centre": "attractive", "energy_released_eV": {"HSE06": 3.41, "DD-r²SCAN": 3.91, "HISS": 3.91, "r²SCAN": 3.07}, "barrier_rests_on_an_extended_curve_in": "DD-r²SCAN, HISS and r²SCAN", "barrier_on_the_curves_eV": {"HSE06": "not found, as the level stops moving", "r²SCAN": "over 2.5"}, "Marcus's_barrier_eV": {"HSE06": 1.17, "DD-r²SCAN": 1.21, "HISS": 1.06, "r²SCAN": 1.95}, "emitted_light_eV": {"HSE06": 2.36, "DD-r²SCAN": 2.57, "HISS": 2.48, "r²SCAN": 2.35}, "its_width_at_0_K_eV": {"HSE06": 0.43, "DD-r²SCAN": 0.52, "HISS": 0.57, "r²SCAN": 0.42}, "absorbed_light_that_frees_the_carrier_eV": {"DD-r²SCAN": 5.28, "HISS": 5.36}, "doubts_on_the_cross_section": "An attractive centre often captures much faster through its hydrogen-like states.", "direct_multiphonon_cross_section_at_300_K_cm²": {"DD-r²SCAN": "under 1e-24", "HISS": "under 1e-24", "r²SCAN": "under 1e-24"}, "in_HSE06": {"coupling_eV_per_u½Å": 0.0008, "coupling_taken_at": "Li_Ga–Sn_Ga(+1)", "Sommerfeld_factor_at_300_K": 15.0}}, "hole_capture": {"reaction": "Li_Ga–Sn_Ga(+1) + h⁺ → Li_Ga–Sn_Ga(+2)", "centre": "repulsive", "energy_released_eV": {"HSE06": 0.8, "DD-r²SCAN": 1.64, "HISS": 1.48, "r²SCAN": -0.05}, "barrier_rests_on_an_extended_curve_in": "DD-r²SCAN", "barrier_on_the_curves_eV": {"HSE06": 0.04, "DD-r²SCAN": 0.01, "HISS": 0.0}, "Marcus's_barrier_eV": {"HSE06": 0.02, "DD-r²SCAN": 0.01, "HISS": 0.0, "r²SCAN": 0.2}, "emitted_light_eV": {"DD-r²SCAN": 0.26}, "absorbed_light_that_frees_the_carrier_eV": {"HSE06": 1.85, "DD-r²SCAN": 2.97, "HISS": 2.91, "r²SCAN": 0.67}, "doubts_on_the_cross_section": "With the coupling at Li_Ga–Sn_Ga(+1) instead, HSE06 gives 1.4e-20 cm². A point charge overstates the repulsion of so heavy or weakly screened a carrier.", "direct_multiphonon_cross_section_at_300_K_cm²": {"HSE06": 2.6e-22, "DD-r²SCAN": 7.3e-22, "HISS": 1e-21, "r²SCAN": "under 1e-24"}, "its_range_among_the_hybrids_in_decades": 0.6, "in_HSE06": {"coupling_eV_per_u½Å": 0.0017, "coupling_taken_at": "Li_Ga–Sn_Ga(+2)", "Sommerfeld_factor_at_300_K": 1.4e-05, "coefficient_at_300_K_cm³_per_s": 1.6e-15, "cross_section_cm²": {"150 K": 7.4e-24, "450 K": 1.4e-21}, "its_activation_energy_near_300_K_eV": 0.12}}, "agreement_between_methods": {"the_level_lies": {"in the gap's lower half": "HSE06, DD-r²SCAN and HISS", "outside the gap": "r²SCAN"}, "the_lower_barrier_on_the_curves_is": {"the hole's": "DD-r²SCAN, HISS and r²SCAN"}, "the_electron's_capture_is": {"inverted": "HSE06, DD-r²SCAN, HISS and r²SCAN"}, "the_hole's_capture_is": {"not inverted": "HSE06 and r²SCAN", "inverted": "DD-r²SCAN and HISS"}, "range_of_λ_among_the_hybrids_as_percent_of_its_mean": 25}, "atoms_in_HSE06": {"orbital_that_takes_the_carrier": "By Löwdin's projections at x = 0.5 and one k-point, which can make like atoms differ, it has 74% on O4 (mostly p), and 3% on the half of the atoms that is furthest from the defect.", "bonds_and_near_distances_that_change_most_Å_from_+2_to_+1": ["Ga2–O4 2.034 → 1.863", "O4–Ga1 2.031 → 1.863", "Ga2–O14 1.998 → 2.152", "Ga1–O13 1.991 → 2.136", "O4–Li1 1.933 → 1.829", "O12–Ga3 2.131 → 2.045"], "columns": "atom | place at x = 0, in Å from the defect's middle | move to x = 1, in Å | moments at x = 0 and 1, in μB | Bader charges likewise", "nearest_atoms": ["Li1 | 1.59 0.00 -0.25 | -0.05 0.00 -0.16 | 0.02 0.01 | 0.89 0.89", "Sn1 | -1.59 0.00 0.25 | 0.02 0.00 -0.02 | 0.00 0.00 | 2.61 2.61", "O1 | 0.27 0.00 1.01 | 0.01 0.00 -0.02 | 0.00 0.00 | -1.36 -1.35", "O2 | 2.64 -1.55 -0.01 | 0.00 0.01 -0.01 | 0.78 0.79 | -0.82 -0.81", "O3 | 2.64 1.55 0.00 | -0.01 -0.01 -0.01 | 0.78 0.78 | -0.82 -0.82", "O4 | 1.27 -0.01 -2.15 | -0.12 0.00 -0.04 | 0.87 0.03 | -0.78 -1.37", "O5 | -3.57 0.00 -0.14 | 0.01 0.00 0.00 | 0.00 0.00 | -1.33 -1.34", "O6 | -1.24 1.57 -0.98 | -0.03 0.02 0.01 | 0.01 0.00 | -1.33 -1.33", "O7 | -1.23 -1.57 -0.99 | -0.04 -0.03 0.01 | 0.01 0.00 | -1.33 -1.33", "O8 | -1.79 -1.56 1.65 | 0.00 0.00 0.00 | 0.00 0.00 | -1.35 -1.35", "O9 | -1.80 1.56 1.65 | 0.00 -0.01 0.00 | 0.00 0.00 | -1.35 -1.35", "Ga1 | 1.54 1.57 -3.41 | -0.04 -0.10 0.12 | 0.01 0.00 | 2.05 2.04", "Ga2 | 1.54 -1.58 -3.42 | -0.04 0.11 0.13 | 0.01 0.00 | 2.05 2.04", "O10 | 3.40 1.50 -2.91 | 0.03 0.02 -0.04 | 0.04 0.02 | -1.32 -1.33", "O11 | 3.40 -1.51 -2.91 | 0.02 -0.02 -0.04 | 0.04 0.02 | -1.32 -1.33", "O12 | -0.34 1.48 -4.00 | -0.02 0.04 -0.05 | 0.01 0.00 | -1.34 -1.34", "O13 | 1.70 3.03 -4.75 | 0.00 0.00 0.02 | 0.00 0.00 | -1.34 -1.34", "O14 | 1.69 -3.05 -4.76 | -0.01 0.00 0.02 | 0.00 0.00 | -1.34 -1.34", "Ga3 | -0.19 3.04 -5.45 | 0.01 -0.02 0.02 | 0.00 0.00 | 2.05 2.05"]}, "curves_in_HSE06": {"columns": "x | Q in u½Å | the cell's energy in eV above its own minimum, of Li_Ga–Sn_Ga(+2) | of Li_Ga–Sn_Ga(+1). Brackets mark a point that the curve leaves out, as one charge's electrons are changing their state there or before it, and a dash one that wasn't obtained.", "points": ["-1.71 | -4.16 | 2.600 | –", "-1.25 | -3.05 | 1.399 | (2.719)", "-0.81 | -1.98 | 0.597 | (1.755)", "-0.39 | -0.95 | 0.138 | 1.133", "0.00 | 0.00 | 0.000 | 0.751", "0.25 | 0.61 | 0.058 | 0.495", "0.50 | 1.22 | 0.231 | 0.243", "0.75 | 1.83 | 0.518 | 0.065", "1.00 | 2.44 | 0.893 | 0.000", "1.37 | 3.35 | (1.332) | 0.160", "1.71 | 4.18 | – | 0.618", "2.06 | 5.02 | – | 1.417", "2.40 | 5.86 | – | 2.619"]}, "host_crystal": {"primitive_cell_Å": ["0.0000 3.0398 0.0000", "-1.3888 0.0000 5.6410", "6.1283 -1.5199 0.0022"], "supercell_matrix": [[-2, -2, -1], [-4, 1, 0], [1, -1, -2]], "nearest_image_Å": 12.6, "means_over_directions_in_r²SCAN": {"optical_permittivity": 3.78, "static_permittivity": 11.0, "mean_longitudinal_optical_phonon_meV": 80}, "masses_of_one_band_and_valley_in_HSE06": {"electron": {"density_of_states": 0.27, "harmonic_mean": 0.27}, "hole": {"density_of_states": 3.7, "harmonic_mean": 3.6}}}, "notes_on_the_results": {"notes_with_values_in_HSE06_unless_they_name_another_method": ["In the search for starts Li_Ga–Sn_Ga(+2) had another spin within 0.1 eV, so its spin is undecided.", "In the search for starts this pair at +2 lay above its separated parts at every Fermi level, so there it isn't bound, and would last only while they can't move.", "In HSE06 the level stops moving along the line before it reaches the conduction band. An excited state, which an extended curve may follow, or other motions could still take it there, so this doesn't show that electrons are captured slowly.", "In HSE06 the carrier moves to other atoms on the way to the conduction band, and the curves follow it. Its first orbital might still reach the band.", "In r²SCAN the level lies outside the gap, so one of the two charges would give up its carrier to a band.", "In r²SCAN the carrier moves to other atoms on the way to the conduction band, and the curves follow it. Its first orbital might give a lower barrier."]}, "run_times": ["HSE06 relaxation and search for lower electronic states in our DFT code, 3 runs (170 atoms): 28 to 37 s each on one H100.", "HSE06 in our DFT code: both charges' relaxations, the points of both curves, and the searches for lower electronic states (170 atoms): 289 s on one H100.", "HSE06 relaxation of the perfect supercell, and band edges in the primitive cell, in our DFT code (170 atoms): 19 s on one H200.", "HSE06 electron–phonon couplings with the band edges in our DFT code (170 atoms): 219 s on one H100.", "DD-r²SCAN in our DFT code: both charges' relaxations, the points of both curves, and the searches for lower electronic states (170 atoms): 338 s on one H100.", "DD-r²SCAN relaxation of the perfect supercell, and band edges in the primitive cell, in our DFT code (170 atoms): 17 s on one H200.", "HISS in our DFT code: both charges' relaxations, the points of both curves, and the searches for lower electronic states (170 atoms): 381 s on one H100.", "HISS relaxation of the perfect supercell, and band edges in the primitive cell, in our DFT code (170 atoms): 51 s on one H200.", "r²SCAN in our DFT code: both charges' relaxations, the points of both curves, and the searches for lower electronic states (170 atoms): 1,086 s on 32 vCPUs (Intel Xeon 6975P-C).", "r²SCAN relaxation of the perfect supercell, and band edges in the primitive cell, in our DFT code (170 atoms): 20 s on 32 vCPUs (AMD EPYC)."]}